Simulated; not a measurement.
{"material": "amorphous SiO₂/largely crystalline HfO₂ with an oxide layer of 50% Ca and 50% Dy", "family": "dipole layers between amorphous silica and largely crystalline hafnia", "design": {"dopant": "Ca", "codopant": "Dy", "share": 50}, "added_cations_1e14_per_cm2": {"Ca": 3.63, "Dy": 3.63}, "method": "Learned potentials made this structure. NEP89 quenched the two films, and PET-MAD relaxed them, and then, with every mass set to 25 u, melted the middle of the stack at 5000 K, held it at 3200 K for 4.5 ps, cooled it to 1400 K in 9 ps and then to 100 K, and relaxed it. r²SCAN in our DFT code at 500 eV (PAW, Γ point, dipole correction) then relaxed it for up to 12 steps, towards 0.12 eV/Å. Atoms tagged 0 stayed where the potentials put them, and those tagged 2 moved as one body. The undoped stacks' and crystalline oxides' values were calculated beforehand in our DFT code, with the same PAW files. A threshold shift is the vacuum step of a blank, which is the same stack with a layer of HfO₂, less this stack's. The learned potential is poor for open 4f shells, so it melted Y in place of Dy, and only the DFT relaxation tells the two apart. There Dy is trivalent, with its 4f electrons held in the core, so their levels are left out of the gap.", "check_against_measurements": "This method missed its check: for six elements, differences between mean shifts were 0.32 V off, where 0.25 was allowed and predicting no change gives 0.44. That supports a large change's direction, and not its size. The other quantities are unchecked. No measured shift was compared for Ca. Measured with Dy alone, in other stacks: about −0.25 V from a 1 nm cap, of which an unknown share reached the interface (Van Elshocht et al., Journal of Vacuum Science and Technology B 27, 209, 2009).", "limits": "There is no silicon channel, gate metal or fixed charge, and the layer was put at the interface by hand. The potentials have no explicit long-range electrostatics. PET-MAD's energies favour large dipoles more than r²SCAN's do, so it probably exaggerates differences between layers. The slab's free faces can set its gap. The melt's height is fixed by an assumed volume for each oxide, which the added thickness mostly repeats.", "note": "This is one small glass. Its step scatters from glass to glass by 0.6 to 1.2 V, depending on the layer, so only the mean of many is a prediction. A state's shares are as our DFT code divides it among the atoms, and another division would give other shares.", "caution": "Some of these results are doubtful; see the notes after them.", "zero_of_the_shifts": "The blank only adds HfO₂ to HfO₂, which should shift nothing, yet its vacuum step lies 0.26 ± 0.05 V from that of the stack with no layer, for an unknown cause. So the zero of these shifts is unsure by about that much, and those from the blank were mostly more negative than the measured ones.", "threshold_shift_of_all_cells_V": {"mean": -0.68, "standard_error": 0.082, "cells": 128, "mean_from_the_stack_with_no_layer": -0.415}, "r2SCAN": {"vacuum_step_hafnia_less_silica_eV": -0.05, "slab_gap_eV": 3.485, "highest_filled_state_shares": {"Si": 0.0, "O": 0.93, "Hf": 0.02, "Ca": 0.01, "Dy": 0.04}, "lowest_empty_state_shares": {"Si": 0.35, "O": 0.63, "Hf": 0.0, "Ca": 0.0, "Dy": 0.02}, "threshold_shift_V": -1.43, "largest_force_left_eV_per_angstrom": 0.101, "dopants": {"Ca": {"effective_coordination_number": 4.5, "oxygen_bond_angstrom": 2.351, "share_of_its_oxygens_on_Si": 0.41, "share_of_its_oxygens_on_Hf": 0.59}, "Dy": {"effective_coordination_number": 4.83, "oxygen_bond_angstrom": 2.231, "share_of_its_oxygens_on_Si": 0.56, "share_of_its_oxygens_on_Hf": 0.38}}, "Si_O_Si_bridges": 42, "oxygens_on_one_Si": 11, "O_O_bonds": 0}, "structure_from_the_learned_potentials": {"cell_angstrom": [10.5, 10.5, 29.0], "elements": "Si O Si O O O O O O Si O O Si O O O Si O O O Si O O O Si O O O O O Si O Si Si Si Si Si Si O O O O O Si Si O O O Si O O Si O Si Si O O Si O Si O O O O Si O O O O O Si O O Hf O O O O O O O O Hf Hf O Hf O O Hf O O O O O O O O O Hf Hf Hf Hf Hf Hf Hf O Hf O O O O O Hf Hf Hf Hf O O O Hf O O O Hf O O O Hf O O O O O Hf Hf O O O O Hf O Hf O O O Ca O Dy Dy O Ca Dy O O O Ca O Dy O O O Ca", "tags": "001010011000010001111111000001010000111000110110110101100110010001101110211221221112112121212112221212111221111211212211222211222212122112121221111111111111111111", "positions_angstrom": [[4.132, 8.754, 5.969], [2.688, 8.373, 5.268], [9.67, 9.453, 12.759], [7.721, 10.191, 6.33], [8.179, 9.079, 13.31], [3.812, 10.216, 6.577], [1.936, 1.716, 6.088], [4.649, 4.163, 10.827], [2.429, 8.234, 12.042], [5.612, 3.394, 6.681], [0.353, 2.418, 8.178], [10.269, 0.332, 6.684], [8.254, 7.881, 8.505], [9.532, 2.66, 10.368], [8.756, 3.938, 7.94], [3.432, 5.638, 8.388], [9.342, 2.672, 8.771], [2.226, 2.342, 10.665], [0.951, 6.311, 13.012], [4.199, 1.468, 15.517], [3.354, 8.897, 10.917], [6.871, 5.194, 9.776], [6.661, 1.134, 15.591], [1.448, 6.636, 10.223], [0.407, 1.832, 6.639], [3.043, 1.366, 8.357], [9.001, 9.326, 8.488], [4.945, 4.82, 6.258], [0.233, 7.231, 5.589], [10.328, 8.359, 11.709], [9.237, 6.753, 6.027], [2.605, 10.182, 10.246], [8.638, 3.799, 6.313], [2.546, 6.866, 9.012], [3.883, 5.871, 6.832], [1.753, 7.31, 6.115], [1.086, 7.285, 11.779], [5.345, 0.681, 14.705], [4.596, 1.312, 10.605], [9.83, 2.774, 5.812], [2.514, 5.866, 5.937], [5.71, 3.415, 8.285], [0.648, 2.361, 12.674], [2.268, 2.426, 12.297], [7.04, 8.724, 6.111], [3.671, 7.843, 9.729], [0.08, 9.626, 14.095], [8.46, 1.379, 8.293], [5.603, 4.269, 9.631], [9.552, 0.414, 11.921], [4.424, 7.41, 6.857], [8.317, 4.412, 13.157], [5.634, 8.903, 5.307], [7.375, 6.247, 10.974], [9.705, 2.009, 11.868], [9.16, 6.843, 7.65], [8.917, 5.226, 5.6], [3.092, 1.195, 9.922], [8.003, 7.41, 10.029], [3.354, 1.25, 6.789], [6.888, 8.104, 7.633], [8.463, 5.438, 11.89], [7.098, 3.296, 6.016], [4.581, 2.198, 6.277], [8.854, 0.055, 7.443], [3.047, 0.981, 12.715], [4.659, 9.494, 11.75], [1.863, 7.658, 7.734], [6.8, 4.315, 13.772], [6.169, 6.647, 11.948], [4.55, 0.606, 12.077], [8.114, 7.74, 5.365], [9.168, 1.522, 23.678], [5.205, 1.699, 17.281], [7.966, 4.974, 20.087], [6.359, 1.52, 23.728], [9.168, 5.025, 23.676], [5.358, 8.449, 19.618], [1.429, 3.271, 21.917], [3.924, 8.521, 23.679], [5.617, 10.254, 17.855], [10.499, 5.18, 19.77], [1.569, 8.611, 18.293], [10.463, 10.269, 23.305], [0.087, 8.518, 19.812], [4.028, 3.23, 19.701], [3.919, 1.527, 23.674], [6.072, 3.511, 17.182], [7.796, 1.522, 22.206], [5.267, 1.654, 19.432], [3.96, 6.77, 21.72], [0.46, 10.497, 18.375], [9.174, 8.523, 23.679], [9.42, 1.974, 15.52], [2.841, 6.77, 18.104], [3.916, 5.025, 23.68], [6.358, 5.02, 23.73], [3.954, 3.278, 21.72], [6.818, 5.099, 18.368], [5.213, 6.771, 23.305], [6.808, 8.5, 17.934], [2.547, 5.022, 22.204], [9.378, 3.426, 19.517], [9.408, 6.891, 19.565], [4.219, 6.726, 19.563], [6.679, 3.272, 21.916], [10.466, 6.771, 23.301], [3.46, 2.776, 17.816], [6.679, 8.3, 15.961], [9.273, 4.648, 14.452], [8.602, 1.553, 19.914], [9.205, 3.27, 21.722], [1.39, 5.213, 18.252], [1.774, 1.491, 17.998], [7.796, 5.022, 22.205], [4.323, 10.196, 19.578], [9.208, 10.27, 21.721], [1.109, 5.022, 23.727], [8.495, 3.925, 17.786], [9.288, 10.141, 19.516], [1.108, 1.52, 23.732], [6.365, 8.523, 23.731], [6.682, 10.27, 21.913], [5.208, 3.272, 23.303], [3.026, 10.272, 18.048], [4.657, 6.611, 14.288], [6.684, 6.773, 21.919], [5.216, 10.27, 23.304], [1.432, 10.272, 21.917], [3.958, 10.268, 21.722], [0.654, 3.097, 18.542], [9.208, 6.773, 21.719], [1.554, 1.527, 16.059], [2.551, 8.523, 22.205], [2.545, 1.522, 22.206], [2.715, 1.565, 20.092], [2.744, 4.948, 19.957], [1.435, 6.773, 21.911], [0.287, 6.912, 17.916], [10.459, 3.27, 23.305], [8.019, 8.546, 20.061], [7.8, 8.522, 22.206], [1.115, 8.52, 23.728], [2.842, 8.533, 20.018], [8.611, 2.859, 12.688], [2.213, 10.23, 14.858], [4.784, 9.667, 14.566], [6.207, 8.124, 13.798], [4.784, 4.967, 13.02], [5.489, 6.634, 17.866], [4.11, 7.55, 16.197], [0.63, 3.189, 15.024], [1.906, 8.452, 16.246], [5.643, 1.138, 13.129], [8.021, 6.75, 18.102], [0.558, 6.792, 15.194], [1.251, 4.863, 16.288], [7.808, 3.225, 15.733], [8.414, 9.74, 17.762], [5.296, 4.874, 19.707], [2.912, 3.596, 13.146], [8.735, 10.316, 15.564]]}, "structure_after_r2SCAN": {"cell_angstrom": [10.5, 10.5, 29.0], "elements": "Si O Si O O O O O O Si O O Si O O O Si O O O Si O O O Si O O O O O Si O Si Si Si Si Si Si O O O O O Si Si O O O Si O O Si O Si Si O O Si O Si O O O O Si O O O O O Si O O Hf O O O O O O O O Hf Hf O Hf O O Hf O O O O O O O O O Hf Hf Hf Hf Hf Hf Hf O Hf O O O O O Hf Hf Hf Hf O O O Hf O O O Hf O O O Hf O O O O O Hf Hf O O O O Hf O Hf O O O Ca O Dy Dy O Ca Dy O O O Ca O Dy O O O Ca", "tags": "001010011000010001111111000001010000111000110110110101100110010001101110211221221112112121212112221212111221111211212211222211222212122112121221111111111111111111", "positions_angstrom": [[4.132, 8.754, 5.969], [2.688, 8.373, 5.268], [9.615, 9.431, 12.561], [7.721, 10.191, 6.33], [8.121, 9.04, 13.049], [3.812, 10.216, 6.577], [1.936, 1.716, 6.088], [4.621, 4.157, 10.81], [2.378, 8.233, 11.992], [5.612, 3.394, 6.681], [0.353, 2.418, 8.178], [10.269, 0.332, 6.684], [8.254, 7.881, 8.505], [9.515, 2.714, 10.352], [8.756, 3.938, 7.94], [3.432, 5.638, 8.388], [9.342, 2.672, 8.771], [2.192, 2.365, 10.601], [0.844, 6.324, 12.924], [4.184, 1.531, 15.281], [3.308, 8.903, 10.88], [6.786, 5.266, 9.658], [6.644, 1.129, 15.425], [1.446, 6.597, 10.185], [0.407, 1.832, 6.639], [3.043, 1.366, 8.357], [9.001, 9.326, 8.488], [4.945, 4.82, 6.258], [0.233, 7.231, 5.589], [10.311, 8.37, 11.507], [9.237, 6.753, 6.027], [2.549, 10.184, 10.214], [8.638, 3.799, 6.313], [2.546, 6.866, 9.012], [3.883, 5.871, 6.832], [1.753, 7.31, 6.115], [1.034, 7.284, 11.7], [5.331, 0.684, 14.548], [4.577, 1.302, 10.522], [9.83, 2.774, 5.812], [2.514, 5.866, 5.937], [5.71, 3.415, 8.285], [0.604, 2.326, 12.596], [2.222, 2.446, 12.227], [7.04, 8.724, 6.111], [3.663, 7.852, 9.702], [0.008, 9.604, 13.9], [8.46, 1.379, 8.293], [5.551, 4.295, 9.601], [9.497, 0.41, 11.76], [4.424, 7.41, 6.857], [8.242, 4.402, 13.032], [5.634, 8.903, 5.307], [7.315, 6.25, 10.896], [9.655, 1.998, 11.816], [9.16, 6.843, 7.65], [8.917, 5.226, 5.6], [3.058, 1.194, 9.907], [7.986, 7.434, 10.019], [3.354, 1.25, 6.789], [6.888, 8.104, 7.633], [8.409, 5.389, 11.744], [7.098, 3.296, 6.016], [4.581, 2.198, 6.277], [8.854, 0.055, 7.443], [3.041, 1.017, 12.616], [4.626, 9.493, 11.671], [1.863, 7.658, 7.734], [6.725, 4.308, 13.632], [6.105, 6.624, 11.857], [4.541, 0.608, 11.988], [8.114, 7.74, 5.365], [9.104, 1.576, 23.384], [5.155, 1.736, 17.061], [7.908, 5.027, 19.789], [6.295, 1.573, 23.434], [9.105, 5.078, 23.382], [5.301, 8.486, 19.372], [1.365, 3.324, 21.623], [3.86, 8.574, 23.385], [5.56, 10.27, 17.599], [10.442, 5.234, 19.499], [1.497, 8.677, 18.05], [10.399, 10.322, 23.011], [0.023, 8.566, 19.544], [3.983, 3.294, 19.422], [3.855, 1.58, 23.38], [6.036, 3.528, 16.964], [7.732, 1.575, 21.912], [5.202, 1.688, 19.178], [3.896, 6.824, 21.426], [0.409, 10.564, 18.12], [9.111, 8.576, 23.385], [9.404, 1.969, 15.335], [2.78, 6.837, 17.847], [3.852, 5.078, 23.386], [6.294, 5.074, 23.436], [3.89, 3.331, 21.426], [6.766, 5.155, 18.083], [5.149, 6.825, 23.011], [6.765, 8.544, 17.7], [2.484, 5.076, 21.91], [9.327, 3.477, 19.232], [9.344, 6.938, 19.281], [4.171, 6.773, 19.29], [6.615, 3.325, 21.622], [10.402, 6.825, 23.007], [3.42, 2.835, 17.546], [6.696, 8.358, 15.708], [9.196, 4.671, 14.311], [8.54, 1.609, 19.613], [9.141, 3.324, 21.428], [1.338, 5.274, 18.006], [1.732, 1.549, 17.744], [7.732, 5.075, 21.911], [4.262, 10.226, 19.312], [9.144, 10.323, 21.427], [1.045, 5.075, 23.433], [8.466, 3.996, 17.502], [9.239, 10.202, 19.24], [1.045, 1.574, 23.438], [6.301, 8.576, 23.437], [6.618, 10.324, 21.619], [5.144, 3.325, 23.009], [2.982, 10.329, 17.763], [4.602, 6.665, 14.15], [6.62, 6.826, 21.625], [5.152, 10.323, 23.01], [1.368, 10.325, 21.623], [3.895, 10.322, 21.428], [0.595, 3.155, 18.25], [9.145, 6.826, 21.425], [1.535, 1.577, 15.802], [2.487, 8.576, 21.911], [2.481, 1.575, 21.912], [2.646, 1.628, 19.797], [2.693, 4.994, 19.67], [1.371, 6.827, 21.617], [0.222, 6.968, 17.634], [10.395, 3.324, 23.011], [7.955, 8.596, 19.759], [7.736, 8.575, 21.912], [1.052, 8.573, 23.434], [2.782, 8.601, 19.735], [8.537, 2.825, 12.628], [2.134, 10.269, 14.652], [4.717, 9.694, 14.402], [6.149, 8.161, 13.622], [4.714, 4.97, 12.982], [5.434, 6.703, 17.594], [4.028, 7.674, 15.988], [0.588, 3.252, 14.853], [1.818, 8.518, 16.01], [5.679, 1.125, 12.982], [7.976, 6.787, 17.804], [0.419, 6.863, 15.089], [1.216, 4.933, 16.055], [7.779, 3.204, 15.54], [8.38, 9.771, 17.496], [5.243, 4.929, 19.418], [2.813, 3.636, 13.076], [8.706, 10.326, 15.346]]}, "notes_on_the_results": {"known_limit": "Where our DFT code holds a lanthanide's 4f shell in the core, it uses pslibrary's PAW files with an added f projector. That projector was set by agreement with VASP, so a repeat in VASP isn't wholly independent. "}, "run_times": ["melt and quench of 2 cells with the learned potential PET-MAD, 64 runs (162 atoms): 2,986 to 5,353 s each on 4 vCPUs (AMD EPYC, Intel Xeon).", "r²SCAN relaxation in our DFT code, 128 runs (162 atoms): 137 to 1,012 s each on 16 vCPUs (AMD EPYC, Intel Xeon).", "HSE06 single point in our DFT code, 4 runs (162 atoms): 480 to 729 s each on 16 vCPUs (AMD EPYC)."]}